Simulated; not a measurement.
{"formula": "NaClO3", "space_group": "P2_13", "property": "relaxed structure and ground state", "method": {"name": "RPBE", "program": "dft", "in_general": "The crystal is relaxed with density functional theory in a plane-wave PAW code, using RPBE, a GGA functional, with spin. DFT starts from a learned potential's guess (PET-MAD or PET-OMat) where that lies near the starting structure, and from the starting structure too where the guess goes far. A few collinear magnetic orders are tried wherever a moment survives, and the relaxation keeps the starting symmetry unless such an order lowers it. All this is at 0 K, for perfectly ordered crystals, without zero-point energy, spin–orbit coupling, a Hubbard U or long-range dispersion forces."}, "structure": {"cell": {"a": 6.926}, "sites": [["Na", "4a", 0.0645, 0.0645, 0.0645], ["Cl", "4a", 0.4238, 0.4238, 0.4238], ["O", "12b", 0.0016, 0.1872, 0.4035]], "relaxed_in": "RPBE", "starting_structure": "a measured one from the Crystallography Open Database", "before_relaxation": {"space_group": "P2_13", "cell": {"a": 6.57}, "sites": [["Na", "4a", 0.064, 0.064, 0.064], ["Cl", "4a", 0.417, 0.417, 0.417], ["O", "12b", 0, 0.197, 0.408]]}}, "values": {"volume_Å3_per_atom": 16.61, "density_g_per_cm3": 2.13, "formation_energy_eV_per_atom": -0.533, "band_gap_eV": 5.63, "least_direct_gap_eV": 5.63, "magnetic_order": "none"}, "measured": ["Measured at an unlisted temperature: a = 6.570 Å (Zeitschrift für Kristallographie 71, 517, 1929; COD 1010216). Cells that old were often given in kX units, and so may be 0.2% too short. The relaxed volume is 17.1% larger. In the measured cell, the relaxed fractional coordinates put every atom within 0.08 Å of its measured place."], "notes_on_the_results": {"notes": ["Relaxed NaClO₃: space group P2_13, 20 atoms in the primitive cell, 16.61 Å³ per atom, 2.13 g/cm³", "Neighbours: Na has 6 O (3 at 2.53 and 3 at 2.66 Å) [NaO₆ octahedron, angles 85 to 103°]. Cl has 3 O at 1.52 Å. O has 1 Cl at 1.52 Å and 2 Na at 2.53 and 2.66 Å.", "Formation energy: −0.533 eV per atom, from bcc Na (space group Im-3m), Cl₂ molecules and O₂ molecules.", "Magnetism: no moments survive from a start with parallel spins.", "Band gap (RPBE): 5.63 eV, direct, at a point near k = (0.33, 0, 0). The valence bands are as high at X, to within 0.01 eV. Here k is in the reciprocal axes of the conventional cell."]}, "run_times": {"this_calculation": ["RPBE single point, 2 runs (20 atoms): 5 s (128 k-points) and 7 s (32 k-points, spin-polarised) on 4 vCPUs (AMD EPYC).", "RPBE relaxation (20 atoms, 32 k-points, 8 steps): 24 s on 4 vCPUs (AMD EPYC).", "RPBE single point with band energies, 3 runs (20 atoms, 32 k-points): from 6 s (bands at 7 k-points) to 23 s (bands at 33 k-points) on 4 vCPUs (AMD EPYC), summing to 43 s.", "Together these used 5.3 vCPU-minutes."]}}